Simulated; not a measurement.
{"formula": "La2NbO5", "space_group": "Pnma", "property": "plasma frequency and Fermi velocity", "method": {"name": "r²SCAN", "program": "The DFT code and BoltzTraP2 26.3.1", "known_error": "In our tests on 28 metals, its plasma frequencies missed the measured ones by 13% in the median and were mostly too high, most of all in the magnets Fe and FeSn, at 1.7 and 2.6 times the measured."}, "notes": ["BoltzTraP2 interpolated the bands from 1326 irreducible k-points. The sums over the Fermi surface are at 300 K, without spin–orbit coupling. The plasma frequency is Drude's, unscreened. All electrons are taken to have one mean free path λ, which isn't calculated. Correlations that make electrons heavier are left out.", "These are the figures of the magnetic order that is given, and can change much with that order.", "The remaining notes are on the crystal's structure and ground state.", "Without a U, r²SCAN can turn an insulating oxide or halide with moments into a metal.", "r²SCAN can give a metal moments that are too large, or that the real one lacks, and can choose the wrong order."], "caution": "Some of these results are doubtful; see the notes after them.", "values": {"plasma_frequency_eV": 0.38, "rms_fermi_velocity_1e5_m_per_s": 0.78, "resistivity_times_mean_free_path_1e-16_ohm_m2": 291, "lowest_plasma_frequency_eV": 0.22, "highest_plasma_frequency_eV": 0.48, "resistivity_times_mean_free_path_along_best_axis_1e-16_ohm_m2": 225, "resistivity_times_mean_free_path_along_worst_axis_1e-16_ohm_m2": 609, "spin_polarisation_of_current_percent": 100}, "structure": {"cell": {"a": 11.217, "b": 3.98, "c": 11.443}, "sites": [["La", "4c", 0.0984, 0.25, 0.2218], ["La", "4c", 0.1278, 0.25, 0.5717], ["Nb", "4c", 0.1832, 0.25, 0.881], ["O", "4c", 0.0397, 0.25, 0.7915], ["O", "4c", 0.2333, 0.25, 0.0442], ["O", "4c", 0.2633, 0.25, 0.3826], ["O", "4c", 0.2818, 0.25, 0.7382], ["O", "4c", 0.4969, 0.25, 0.0964]], "relaxed_in": "r²SCAN", "starting_structure": "a calculated one from the Alexandria database"}, "ground_state": {"method": "r²SCAN", "program": "dft", "energy_above_hull_meV_per_atom": 91, "magnetic_order": "ferromagnetic", "kind_of_order_is_decided_in_this_method": false}, "notes_on_the_results": {"notes": ["The plasma frequency is 0.48 eV along b, 0.40 along c and 0.22 along a, with a root mean square of 0.38.", "The resistivity times λ is 225 × 10⁻¹⁶ Ω m² along c, 237 along b and 609 along a, with a harmonic mean of 291.", "The mean plasma frequency is 0.38 eV for the majority spin and 0.01 eV for the minority spin, which add in squares. In these sums the two spins have 0.15 and 0.00 states per eV and atom. With one relaxation time, the current's spin polarisation is 100%, in favour of the majority spin.", "In this method it has few carriers, whose number rests on a slight overlap of the bands, so these figures are only rough.", "The remaining notes are on the crystal's structure and ground state.", "The magnetic order is undecided, since the lowest states are too close to rank with confidence."]}, "run_times": {"this_property": ["r²SCAN single point with band energies, 10 runs (32 atoms, 162 k-points, spin-polarised): from 71 s (bands at 36 k-points) to 5.1 min (bands at 492 k-points) on 16 vCPUs (AMD EPYC), summing to 36 min.", "BoltzTraP2, band interpolation and Boltzmann transport, 5 runs (32 atoms, 8 bands): from 3 s (208 irreducible k-points) to 15 s (1,326 irreducible k-points) on 4 vCPUs (AMD EPYC), summing to 31 s.", "Together these used 9.6 vCPU-hours."]}}